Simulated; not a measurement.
{"formula": "Fe2HCl6", "space_group": "P-1", "property": "electric field gradients and quadrupole couplings", "method": {"name": "r²SCAN+U+rVV10 (U = 2.5 eV on Fe)", "program": "dft", "known_error": "In our tests on 74 crystals, none a known magnet or with a U, 83 quadrupole couplings lay typically 10% from the measured ones, but small ones can be far off, and in four salts with nearly degenerate d orbitals Fe's Mössbauer splittings were mostly 1.6 to 3 times too large."}, "notes": ["The gradients are for atoms at rest. Vzz is the tensor's principal value of largest size. A coupling is the size of eQVzz/h, for the isotope's tabulated quadrupole moment Q (Stone, IAEA, INDC(NDS)-0833, 2021). A site's number counts its element's sites in the structure's order.", "The gradients are those of the magnetic state, whose order, uneven filling of the orbitals or slight distortion can give a site a gradient or an asymmetry that the structure's symmetry forbids. Where it makes a site's atoms differ, the largest is given. An NQR line leaves out the hyperfine field of that order, which would split it.", "Our tests had no ²H.", "The remaining notes are on the crystal's structure and ground state.", "In our tests on five chlorides and bromides, the gap in r²SCAN with a U was up to 1.5 eV too narrow.", "r²SCAN+U+rVV10 can choose the wrong magnetic order, or give one to a crystal that really has none.", "With a U, an order of the d orbitals can distort a crystal far more than it really does."], "caution": "Some of these results are doubtful; see the notes after them.", "values": {"sites": {"Fe1": {"Vzz_1e21_V_per_m2": 13.1, "asymmetry": 0.37}, "Fe2": {"Vzz_1e21_V_per_m2": -6.38, "asymmetry": 0.54}, "H": {"Vzz_1e21_V_per_m2": 1.85, "asymmetry": 0.05, "isotope": "2H", "quadrupole_coupling_size_MHz": 0.128, "highest_NQR_line_MHz": 0.098}, "Cl1": {"Vzz_1e21_V_per_m2": -9.09, "asymmetry": 0.86, "Vzz_axis": "at 90° to its shortest bond (to Fe)", "isotope": "35Cl", "quadrupole_coupling_size_MHz": 17.9, "highest_NQR_line_MHz": 10.0}, "Cl2": {"Vzz_1e21_V_per_m2": 9.09, "asymmetry": 0.52, "Vzz_axis": "towards a neighbouring Fe", "isotope": "35Cl", "quadrupole_coupling_size_MHz": 18.0, "highest_NQR_line_MHz": 9.37}, "Cl3": {"Vzz_1e21_V_per_m2": 9.24, "asymmetry": 0.07, "Vzz_axis": "towards a neighbouring Fe", "isotope": "35Cl", "quadrupole_coupling_size_MHz": 18.3, "highest_NQR_line_MHz": 9.14}, "Cl4": {"Vzz_1e21_V_per_m2": 24.9, "asymmetry": 0.48, "Vzz_axis": "towards a neighbouring H", "isotope": "35Cl", "quadrupole_coupling_size_MHz": 49.2, "highest_NQR_line_MHz": 25.5}, "Cl5": {"Vzz_1e21_V_per_m2": 9.19, "asymmetry": 0.08, "Vzz_axis": "towards a neighbouring Fe", "isotope": "35Cl", "quadrupole_coupling_size_MHz": 18.2, "highest_NQR_line_MHz": 9.09}, "Cl6": {"Vzz_1e21_V_per_m2": -9.46, "asymmetry": 0.9, "Vzz_axis": "at 90° to its shortest bond (to Fe)", "isotope": "35Cl", "quadrupole_coupling_size_MHz": 18.7, "highest_NQR_line_MHz": 10.5}}}, "structure": {"cell": {"a": 6.413, "b": 8.129, "c": 8.473, "alpha": 84.47, "beta": 83.67, "gamma": 84.53}, "sites": [["Fe", "2i", 0.1843, 0.1403, 0.2835], ["Fe", "2i", 0.304, 0.7164, 0.9], ["H", "2i", 0.2491, 0.7677, 0.2932], ["Cl", "2i", 0.1271, 0.9505, 0.7991], ["Cl", "2i", 0.1337, 0.6285, 0.1264], ["Cl", "2i", 0.1369, 0.286, 0.4875], ["Cl", "2i", 0.3579, 0.8672, 0.3608], ["Cl", "2i", 0.3611, 0.5449, 0.7209], ["Cl", "2i", 0.3833, 0.2057, 0.0399]], "relaxed_in": "r²SCAN+U+rVV10 (U = 2.5 eV on Fe)", "starting_structure": "a calculated one from the Alexandria database"}, "ground_state": {"method": "r²SCAN+U+rVV10", "program": "dft", "energy_above_hull_meV_per_atom": 108, "magnetic_order": "ferrimagnetic", "kind_of_order_is_decided_in_this_method": false}, "notes_on_the_results": {"notes": ["By Löwdin's projections, Cl3's p orbital along the axis of Vzz holds 1.76 electrons, and the two across it 1.92 each on average; Cl4's p orbital along the axis of Vzz holds 1.44 electrons, and the two across it 1.93 each on average; Cl6's p orbital along the axis of Vzz holds 1.94 electrons, and the two across it 1.81 each on average. These counts move charge from anions to cations, so they compare only between sites with like neighbours, and to about 0.03 electron. In our tests such counts followed large changes of a gradient, but not always those of about 10%.", "Where the asymmetry is near 1, Vzz's sign and axis say little.", "The remaining notes are on the crystal's structure and ground state.", "The crystal's relaxation moved far from the starting structure.", "The crystal's relaxation began in space group C2/c with 18 atoms in the primitive cell, and didn't keep that symmetry.", "The magnetic order is undecided, since the lowest states are too close to rank with confidence.", "The electrons with a U may settle in several states, and this is the lowest that a search found in this cell."]}, "run_times": {"this_property": ["r²SCAN+U+rVV10 single point with electric field gradients (18 atoms, 96 k-points, spin-polarised): 93 s on 16 vCPUs (Intel Xeon).", "r²SCAN+U+rVV10 single point (18 atoms, 96 k-points, spin-polarised): 99 s on 16 vCPUs (Intel Xeon).", "Together these used 51 vCPU-minutes."]}}